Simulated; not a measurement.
{"material": "amorphous La₅₂Al₃₁Zr₁₇ oxide", "family": "amorphous high-κ oxides", "design": {"base": "La", "second": "Al", "second_percent": 31, "third": "Zr", "third_percent": 17, "fourth": null, "fourth_percent": 0, "nitrogen": 0}, "nominal_atomic_percent": {"Al": 11.99, "La": 20.12, "O": 61.32, "Zr": 6.58}, "method": "One cell of this glass, which learned potentials quenched from the melt and DFT then relaxed. One cell's values scatter about the glass's. Springs kept the hot anions from pairing. So fast a quench leaves more disorder than a real glass has, and the composition may really crystallise or unmix. VASP then calculated the cells in r²SCAN+rVV10 at one k-point, without spin. A cell counts as relaxed if no force is over 0.15 eV/Å. A learned potential proposes how the ions follow a strain or a field, and directions in which it slides are pinned. That can leave one cell's modulus a fifth too high. The moduli are Voigt's averages, an upper bound. Neighbours are counted within 1.32 times the cation's usual distance to its three nearest anions, and their means are over the cations. The mean bond length averages each kind of bond's median. The formation energy is from the elements' crystals and molecules, whose runs had their own cutoff and k-meshes, with no correction. The electrons' responses are plain r²SCAN's. The spectrum is of independent electrons on a finer mesh, with the empty bands raised by HSE06's shift. Tauc's line is fitted where α is 30,000 to 200,000 per cm, and no gap is given where it ends well below the cells' lowest transitions. The index is at 633 nm, from ε∞ in a finite field, with that spectrum's dispersion.", "check_against_measurements": {"summary": "Against measurements on dense films and bulk glasses of oxides and oxynitrides, this method's mean error, and its root-mean-square error in a change, were: density 1% low and 5% (45 cases); Young's modulus 18% low and 21% (29 cases); index 1% high and 3% (34 cases); dielectric constant κ 3% low and 37% (76 cases); Tauc gap 13% low and 23% (31 cases, and 1 with no value). Over amorphous materials of all sorts, they were 1% high and 2% for 50 bond lengths, and 1% high and 13% for 53 coordination numbers. No formation energy or thermal conductivity was compared.", "properties": {"density": {"bar": "met", "least_change_taken_as_resolved": "12%"}, "Young's modulus": {"bar": "missed, with an error in a change of 21% (23% among films), against a bar of 11% and 64% for predicting no change", "least_change_taken_as_resolved": "26%"}, "refractive index": {"bar": "missed, with an error in a change of 4.1% among films, against a bar of 3.5% and 19% for predicting no change", "least_change_taken_as_resolved": "7%"}, "dielectric constant κ": {"bar": "missed, with an error in a change of 37% (45% among films), against a bar of 15% and 90% for predicting no change", "least_change_taken_as_resolved": "57%"}, "Tauc gap": {"bar": "missed, with an error in a change of 23%, against a bar of 9% and 39% for predicting no change", "least_change_taken_as_resolved": "26%"}, "mean bond length": {"bar": "missed, with an error in a change of 2.7% among films, against a bar of 2% and 22% for predicting no change", "least_change_taken_as_resolved": "4%"}, "mean coordination number": {"bar": "missed, with an error in a change of 13% (15% among films), against a bar of 10% and 69% for predicting no change", "least_change_taken_as_resolved": "17%"}}}, "known_limit": "In the comparison with measurements, five of nine films with much La or Zr had a calculated κ of 1.6 to 1.8 times the measured one, though two of LaLuO₃ had a third too little. So a rise in κ that comes from adding either may not be real.", "atoms_in_the_cell": {"Al": 12, "La": 20, "O": 62, "Zr": 7}, "density_g_per_cm3": 5.253, "youngs_modulus_gpa": 88.489, "mean_coordination": 5.795, "mean_bond_length_angstrom": 2.247, "formation_energy_ev_per_atom": -3.57, "bulk_modulus_gpa": 78.493, "shear_modulus_gpa": 33.72, "failures": [], "structure_from_the_learned_potential": {"cubic_cell_side_angstrom": 11.402, "positions_angstrom": {"Al": [[7.358, 4.51, 7.439], [9.288, 10.836, 4.838], [0.05, 8.679, 5.747], [5.755, 1.732, 0.394], [4.864, 4.984, 5.451], [6.257, 2.078, 8.84], [3.576, 0.853, 9.807], [2.386, 5.757, 6.612], [0.064, 5.271, 0.037], [6.392, 10.727, 9.033], [7.437, 8.548, 3.852], [9.415, 6.596, 9.373]], "La": [[5.313, 10.09, 1.407], [2.189, 7.553, 0.717], [10.647, 7.156, 3.219], [0.432, 10.534, 9.909], [1.823, 2.346, 0.757], [1.943, 11.146, 6.246], [4.218, 5.337, 9.222], [0.462, 3.215, 8.788], [3.526, 8.265, 4.131], [5.175, 5.202, 1.752], [1.841, 4.82, 3.46], [9.013, 1.115, 10.978], [10.323, 2.469, 4.34], [8.135, 4.31, 11.275], [3.953, 1.888, 3.685], [3.804, 8.99, 8.463], [5.794, 10.815, 5.591], [0.908, 10.496, 2.546], [7.238, 7.545, 7.105], [9.188, 8.539, 0.422]], "O": [[6.901, 0.442, 0.892], [3.721, 3.61, 5.37], [6.619, 2.508, 10.503], [10.936, 10.213, 4.982], [9.222, 0.761, 5.99], [8.835, 8.467, 2.805], [0.567, 5.736, 1.66], [5.877, 0.613, 3.538], [7.728, 5.41, 2.074], [0.055, 8.566, 1.498], [1.273, 5.954, 10.326], [2.53, 4.408, 7.734], [9.14, 0.431, 3.358], [0.164, 3.555, 11.168], [10.325, 3.274, 6.741], [6.35, 9.722, 7.61], [4.19, 0.958, 0.108], [6.707, 8.299, 0.941], [7.68, 0.548, 8.906], [2.639, 6.946, 7.874], [6.139, 5.481, 10.922], [5.636, 9.696, 10.252], [9.851, 10.498, 11.172], [5.891, 2.78, 1.787], [3.057, 9.387, 2.012], [10.527, 8.119, 9.594], [5.765, 9.168, 3.632], [3.808, 9.598, 6.147], [5.805, 5.201, 6.912], [8.322, 5.162, 6.132], [1.057, 0.223, 0.533], [10.227, 7.409, 5.782], [1.87, 8.649, 9.981], [10.755, 5.87, 8.246], [3.327, 3.654, 2.109], [10.75, 0.873, 8.726], [9.866, 5.948, 11.014], [2.51, 2.272, 9.742], [4.152, 7.125, 10.96], [7.31, 2.776, 7.573], [3.598, 6.201, 5.416], [0.939, 5.411, 5.718], [7.234, 7.028, 4.693], [5.765, 4.758, 4.004], [7.97, 9.712, 5.123], [9.361, 2.935, 9.479], [2.441, 0.086, 3.989], [8.098, 5.507, 8.682], [8.794, 2.521, 1.377], [8.024, 7.768, 9.728], [10.05, 4.95, 4.167], [0.897, 2.684, 3.144], [4.127, 1.06, 6.037], [1.604, 1.871, 7.0], [8.002, 3.004, 4.078], [3.349, 6.467, 2.554], [4.87, 3.17, 8.505], [1.124, 8.216, 4.379], [2.659, 11.053, 8.906], [0.812, 8.993, 7.294], [5.149, 0.641, 8.902], [5.462, 7.271, 8.572]], "Zr": [[0.821, 7.373, 8.844], [3.437, 2.61, 7.151], [7.52, 1.609, 2.691], [6.155, 7.568, 10.568], [7.807, 5.073, 4.001], [10.352, 5.377, 6.266], [9.183, 1.728, 7.742]]}}, "structure_relaxed_by_dft": {"cubic_cell_side_angstrom": 11.437, "positions_angstrom": {"Al": [[7.377, 4.527, 7.451], [9.32, 10.893, 4.867], [0.05, 8.726, 5.787], [5.78, 1.732, 0.402], [4.881, 4.996, 5.467], [6.283, 2.088, 8.873], [3.585, 0.857, 9.858], [2.376, 5.768, 6.617], [0.073, 5.28, 0.041], [6.385, 10.774, 9.045], [7.468, 8.566, 3.865], [9.451, 6.605, 9.407]], "La": [[5.319, 10.13, 1.407], [2.202, 7.564, 0.719], [10.713, 7.186, 3.255], [0.414, 10.554, 9.906], [1.789, 2.333, 0.784], [1.97, 11.183, 6.242], [4.238, 5.366, 9.237], [0.49, 3.21, 8.826], [3.545, 8.27, 4.133], [5.184, 5.179, 1.753], [1.862, 4.814, 3.469], [9.036, 1.108, 10.999], [10.358, 2.496, 4.359], [8.145, 4.337, 11.307], [3.983, 1.893, 3.703], [3.795, 9.014, 8.487], [5.804, 10.829, 5.596], [0.901, 10.51, 2.55], [7.264, 7.564, 7.131], [9.23, 8.549, 0.423]], "O": [[6.928, 0.444, 0.902], [3.759, 3.604, 5.387], [6.631, 2.521, 10.544], [10.967, 10.252, 4.997], [9.245, 0.767, 6.033], [8.867, 8.435, 2.815], [0.578, 5.746, 1.669], [5.912, 0.627, 3.556], [7.725, 5.428, 2.068], [0.065, 8.577, 1.514], [1.281, 5.975, 10.366], [2.556, 4.413, 7.731], [9.189, 0.467, 3.391], [0.176, 3.565, 11.19], [10.361, 3.286, 6.772], [6.371, 9.755, 7.628], [4.214, 0.948, 0.123], [6.732, 8.362, 0.923], [7.673, 0.569, 8.931], [2.61, 6.968, 7.874], [6.133, 5.503, 10.941], [5.627, 9.728, 10.259], [9.879, 10.517, 11.21], [5.917, 2.784, 1.795], [3.076, 9.392, 2.019], [10.549, 8.135, 9.612], [5.791, 9.183, 3.623], [3.821, 9.609, 6.146], [5.82, 5.219, 6.931], [8.344, 5.161, 6.137], [1.044, 0.211, 0.541], [10.273, 7.439, 5.823], [1.859, 8.667, 10.011], [10.795, 5.879, 8.276], [3.329, 3.641, 2.089], [10.774, 0.908, 8.786], [9.908, 5.951, 11.049], [2.528, 2.284, 9.797], [4.155, 7.167, 10.975], [7.332, 2.793, 7.601], [3.601, 6.199, 5.43], [0.927, 5.417, 5.721], [7.253, 7.059, 4.735], [5.788, 4.785, 4.018], [8.0, 9.754, 5.112], [9.359, 2.952, 9.522], [2.442, 0.116, 3.974], [8.134, 5.54, 8.679], [8.808, 2.534, 1.354], [8.049, 7.76, 9.789], [10.071, 4.992, 4.185], [0.875, 2.696, 3.141], [4.153, 1.053, 6.053], [1.642, 1.855, 7.045], [8.036, 3.034, 4.069], [3.368, 6.469, 2.56], [4.897, 3.191, 8.541], [1.147, 8.273, 4.426], [2.675, 11.08, 8.963], [0.807, 9.062, 7.338], [5.147, 0.663, 8.927], [5.479, 7.3, 8.592]], "Zr": [[0.819, 7.385, 8.877], [3.476, 2.61, 7.179], [7.56, 1.626, 2.695], [6.162, 7.608, 10.6], [7.828, 5.105, 4.002], [10.373, 5.399, 6.292], [9.213, 1.765, 7.774]]}}, "run_times": ["melt and quench on the learned potential PET-MAD-S 1.6 (with VASP's single points, to correct its pressure), 6 runs (98 to 101 atoms): 4,373 to 7,517 s each on 4 vCPUs (AMD EPYC, Intel Xeon).", "r²SCAN+rVV10 relaxation in VASP, 6 runs (98 to 101 atoms): 474 to 1,672 s each on 16 vCPUs (AMD EPYC, Intel Xeon).", "r²SCAN response to a field in VASP, 4 runs (98 to 101 atoms): 1,759 to 3,424 s each on 16 vCPUs (AMD EPYC, Intel Xeon).", "r²SCAN+rVV10 force constants in VASP, 4 runs (98 to 101 atoms): 1,058 to 2,016 s each on 16 vCPUs (AMD EPYC, Intel Xeon).", "r²SCAN+rVV10 elastic constants in VASP, 6 runs (98 to 101 atoms): 1,253 to 2,969 s each on 16 vCPUs (AMD EPYC, Intel Xeon).", "HSE06 levels in VASP, 4 runs (98 to 101 atoms): 357 to 485 s each on 16 vCPUs (AMD EPYC, Intel Xeon).", "r²SCAN optical spectrum in VASP, 4 runs (98 to 101 atoms): 1,193 to 2,087 s each on 16 vCPUs (AMD EPYC, Intel Xeon)."]}